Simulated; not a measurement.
{"series": "HF splitting across Mg–O in amorphous films", "what_changes": "the film", "about": "These values are gathered from the members' own records, and the series may have further members that aren't given here. A pair of members is compared in the methods that have both. The methods disagree on it if two put it in opposite orders, each by more than any stated margin, and it's otherwise too close to tell if one is within that margin. Signs are counted likewise. A percentage is null where the mean size is within the margin. Agreement between methods doesn't show that they're right.", "quantities": [{"quantity": "the lowest energy of reaction, in eV"}, {"quantity": "a typical energy of reaction, in eV", "methods_and_checks": ["Plane-wave PAW DFT in VASP 6.6.1, at Γ, in periodic amorphous cells with no surface, which a learned potential quenched or annealed and DFT relaxed. The learned potential PET-MAD searched the bonds, and r²SCAN+rVV10 repeated a few. The other methods are single points at its structures. A molecule H–Y splits across a bond M–X, to give M–Y and X–H. It reacts, with no second one to help it, and energies have no zero-point term. A top is a path's highest saddle, and its barrier counts from the lowest minimum found before it, inside the film. A lowest value is among the few bonds that DFT repeated, and a typical one is a mean over about three near the potential's median. Energies over the free gas include the strain of making room in a cell of fixed volume, which a surface would spare, and which can outweigh the bonds' own energies in a dense film or for a large molecule. At a metal, Y usually ends among several cations, of which M is only one and needn't be the nearest, so a film's different bonds can give much the same products. In a silicate X may have no second Si, so that the reaction there cuts no bridge between two Si. These reactions missed our thin check against measurements: the lowest energies of reaction were about 1.1 eV (530%) too low, the measured ones lay between our lowest and typical ones, and one of three orders was wrong. In small molecules all four functionals put such tops about 0.2 eV (15%) under CCSD(T)'s, so their agreement doesn't bound the error. A typical value is also unsure by about 0.2 eV (11 to 27%), from the choice of bonds. In films with a metal, a harder search moved values by up to 0.4 eV (about half their size), and a large molecule's typical ones by far more."], "members": [{"member": "amorphous CaMgSi₂O₆", "note": "It's over 3 bonds. The potential found a path of this reaction's own at only 12 of 24 random bonds. M and X stay bonded at 2 of them.", "r²SCAN+rVV10": -0.59, "r²SCAN": -0.42, "rev-vdW-DF2": -0.32, "PBE0-D3(BJ)": -0.43}, {"member": "amorphous MgAl₂O₄", "note": "It's over 3 bonds. The potential found a path of this reaction's own at only 11 of 24 random bonds.", "r²SCAN+rVV10": -0.87, "r²SCAN": -0.69, "rev-vdW-DF2": -0.55, "PBE0-D3(BJ)": -0.76}, {"member": "amorphous MgSiO₃", "note": "It's over 3 bonds. The potential found a path of this reaction's own at only 12 of 24 random bonds. M and X stay bonded at 1 of them.", "r²SCAN+rVV10": -0.37, "r²SCAN": -0.2, "rev-vdW-DF2": -0.13, "PBE0-D3(BJ)": -0.22}], "agreement": {"margin": 0.1, "all methods": {"on_each_member's_sign": {"agree": 3, "disagree": 0}, "on_each_pair's_order": {"agree": 3, "disagree": 0}}, "r²SCAN against r²SCAN+rVV10": {"on_each_member's_sign": {"agree": 3, "disagree": 0}, "on_each_pair's_order": {"agree": 3, "disagree": 0}, "mean_difference": 0.173, "mean_absolute_difference_as_percent_of_the_mean_size": 28.4, "mean_absolute_difference_in_changes_between_members_as_percent_of_their_mean_size": 2.0}, "rev-vdW-DF2 against r²SCAN+rVV10": {"on_each_member's_sign": {"agree": 3, "disagree": 0}, "on_each_pair's_order": {"agree": 3, "disagree": 0}, "mean_difference": 0.277, "mean_absolute_difference_as_percent_of_the_mean_size": 45.4, "mean_absolute_difference_in_changes_between_members_as_percent_of_their_mean_size": 16.0}, "PBE0-D3(BJ) against r²SCAN+rVV10": {"on_each_member's_sign": {"agree": 3, "disagree": 0}, "on_each_pair's_order": {"agree": 3, "disagree": 0}, "mean_difference": 0.14, "mean_absolute_difference_as_percent_of_the_mean_size": 23.0, "mean_absolute_difference_in_changes_between_members_as_percent_of_their_mean_size": 10.0}}}]}